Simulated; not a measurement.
{"formula": "PtGeS4", "space_group": "C2/m", "property": "Bader charges", "method": {"name": "r²SCAN+rVV10, with Bader's analysis of the density", "program": "our DFT code", "known_error": "In our tests on over 100 crystals, our DFT code's and VASP's mean charges of an element differed by 0.01 e in the median, and by about 0.3 e at most, in perchlorates, where our DFT code's match a calculation with all the electrons."}, "notes": ["Sites are numbered by element in the order of the structure's list, and are given only where an element's atoms differ by 0.05 e or more.", "A Bader charge is not an oxidation state: in a salt it's usually smaller, and in an alloy it also counts how the atoms share the space.", "Our own script averages the atoms' charges, and gives any maximum of the density on a bond between two like atoms of a non-metal or metalloid to those atoms.", "The values leave out spin–orbit coupling.", "The remaining notes are on the crystal's structure and ground state.", "The gap in r²SCAN+rVV10 is typically 20 to 30% too narrow, by our tests."], "structure": {"cell": {"a": 11.443, "b": 3.477, "c": 5.988, "beta": 100.33}, "sites": [["Pt", "2a", 0, 0, 0], ["Ge", "2d", 0, 0.5, 0.5], ["S", "4i", 0.1191, 0, 0.3687], ["S", "4i", 0.3859, 0, 0.1257]], "relaxed_in": "r²SCAN+rVV10", "starting_structure": "a calculated one from the Alexandria database"}, "values": {"mean_charges_e": {"Pt": 0.55, "Ge": 1.4, "S": -0.49}, "charges_of_unlike_sites_e": {"S1": -0.58, "S2": -0.4}, "mean_basin_volumes_Å3": {"Pt": 15.3, "Ge": 10.8, "S": 22.8}}, "ground_state": {"method": "r²SCAN+rVV10", "program": "our DFT code", "energy_above_hull_meV_per_atom": 12, "magnetic_order": "none"}, "run_times": {"this_property": ["Our DFT code, r²SCAN+rVV10 single point with Bader charges (6 atoms, 384 k-points): 21 s on 4 vCPUs (AMD EPYC)."]}}